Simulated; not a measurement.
{"series": "Wet etching by Cl₂, as an oxidant, with 3 further water molecules: MH–H with two M′H₃ groups", "what_changes": "the elements M and M′", "about": "These values are gathered from the members' own records, and the series may have further members that aren't given here. A pair of members is compared in the methods that have both. The methods disagree on it if two put it in opposite orders, each by more than any stated margin, and it's otherwise too close to tell if one is within that margin. Signs are counted likewise. A percentage is null where the mean size is within the margin. Agreement between methods doesn't show that they're right.", "quantities": [{"quantity": "the free-energy barrier at 25 °C, in kJ/mol, as the largest rise from the separate reactants, their complex or an intermediate", "methods_and_checks": ["Each cluster is a free molecule, whose name gives the bond that breaks after a dash, or as atoms 1 and 2 of its SMILES, and one step's rate isn't a film's etch rate. The functionals' values are def2-TZVPD single points by PySCF 2.15.1, in SMD water unless another continuum is named, on B3LYP-D4's structures, which a learned potential proposed, and with B3LYP-D4's vibrations. Any CCSD(T) is Psi4 1.11's DLPNO, with MP2's correction to the basis limit and ωB97M-V's solvation. The separate reactants are the cluster alone, and the etchant with its waters, each at 1 mol/L but for water, which is pure. Every method's barrier is along the path whose top is the lowest found by ωB97M-V, though it may start from a minimum beside that path, and every method's highest free energy is on that same path, which needn't be the lowest by the other methods. These calculations missed their check against measurements. ωB97M-V's barriers are 13 kJ/mol (17%) off on average for molecules in water, and order 49 of 53 clearly different pairs rightly, but its differences are about as far off as the measured ones are large. Against films' etch rates it's 27 kJ/mol (30%) off for Si, Ge and their compounds, and 44 (54%) too low for metals' oxides. It orders only 24 of 35 clear pairs of films rightly, and wrongly makes nitride faster than silica in dilute HF, and Ge slower than Si in H₂O₂.", "The products' complex is the lowest oxidised form that was found, which may lie further steps beyond the last saddle."], "members": [{"member": "SiH(SiH₃)₂–H", "note": "Oxidation in one step.", "ωB97M-V": 52.8, "PBE0-D3(BJ)": 44.3, "r²SCAN-D4": 43.5, "LC-ωPBE-D3(BJ)": 54.2, "CCSD(T)": 54.4, "ωB97M-V in C-PCM": 58.9}, {"member": "GeH(GeH₃)₂–H", "note": "Oxidation in one step. Its record lists a doubt.", "ωB97M-V": 23.7, "PBE0-D3(BJ)": 24.2, "r²SCAN-D4": 33.0, "LC-ωPBE-D3(BJ)": 18.4, "ωB97M-V in C-PCM": 44.1}], "agreement": {"margin": 4.0, "all methods": {"on_each_member's_sign": {"agree": 2, "disagree": 0}, "on_each_pair's_order": {"agree": 1, "disagree": 0}}, "PBE0-D3(BJ) against ωB97M-V": {"on_each_member's_sign": {"agree": 2, "disagree": 0}, "on_each_pair's_order": {"agree": 1, "disagree": 0}, "mean_difference": -4.0, "mean_absolute_difference_as_percent_of_the_mean_size": 11.8, "mean_absolute_difference_in_changes_between_members_as_percent_of_their_mean_size": 30.9}, "r²SCAN-D4 against ωB97M-V": {"on_each_member's_sign": {"agree": 2, "disagree": 0}, "on_each_pair's_order": {"agree": 1, "disagree": 0}, "mean_difference": 0.0, "mean_absolute_difference_as_percent_of_the_mean_size": 24.3, "mean_absolute_difference_in_changes_between_members_as_percent_of_their_mean_size": 63.9}, "LC-ωPBE-D3(BJ) against ωB97M-V": {"on_each_member's_sign": {"agree": 2, "disagree": 0}, "on_each_pair's_order": {"agree": 1, "disagree": 0}, "mean_difference": -1.95, "mean_absolute_difference_as_percent_of_the_mean_size": 8.8, "mean_absolute_difference_in_changes_between_members_as_percent_of_their_mean_size": 23.0}, "ωB97M-V in C-PCM against ωB97M-V": {"on_each_member's_sign": {"agree": 2, "disagree": 0}, "on_each_pair's_order": {"agree": 1, "disagree": 0}, "mean_difference": 13.3, "mean_absolute_difference_as_percent_of_the_mean_size": 34.6, "mean_absolute_difference_in_changes_between_members_as_percent_of_their_mean_size": 49.1}}}, {"quantity": "the path's highest free energy above the separate reactants at 25 °C, in kJ/mol", "methods_and_checks": ["Each cluster is a free molecule, whose name gives the bond that breaks after a dash, or as atoms 1 and 2 of its SMILES, and one step's rate isn't a film's etch rate. The functionals' values are def2-TZVPD single points by PySCF 2.15.1, in SMD water unless another continuum is named, on B3LYP-D4's structures, which a learned potential proposed, and with B3LYP-D4's vibrations. Any CCSD(T) is Psi4 1.11's DLPNO, with MP2's correction to the basis limit and ωB97M-V's solvation. The separate reactants are the cluster alone, and the etchant with its waters, each at 1 mol/L but for water, which is pure. Every method's barrier is along the path whose top is the lowest found by ωB97M-V, though it may start from a minimum beside that path, and every method's highest free energy is on that same path, which needn't be the lowest by the other methods. These calculations missed their check against measurements. ωB97M-V's barriers are 13 kJ/mol (17%) off on average for molecules in water, and order 49 of 53 clearly different pairs rightly, but its differences are about as far off as the measured ones are large. Against films' etch rates it's 27 kJ/mol (30%) off for Si, Ge and their compounds, and 44 (54%) too low for metals' oxides. It orders only 24 of 35 clear pairs of films rightly, and wrongly makes nitride faster than silica in dilute HF, and Ge slower than Si in H₂O₂.", "The products' complex is the lowest oxidised form that was found, which may lie further steps beyond the last saddle."], "members": [{"member": "SiH(SiH₃)₂–H", "ωB97M-V": 52.8, "PBE0-D3(BJ)": 44.3, "r²SCAN-D4": 43.5, "LC-ωPBE-D3(BJ)": 54.2, "CCSD(T)": 54.4, "ωB97M-V in C-PCM": 58.9}, {"member": "GeH(GeH₃)₂–H", "ωB97M-V": 23.7, "PBE0-D3(BJ)": 24.2, "r²SCAN-D4": 33.0, "LC-ωPBE-D3(BJ)": 18.4, "ωB97M-V in C-PCM": 44.1}], "agreement": {"margin": 4.0, "all methods": {"on_each_member's_sign": {"agree": 2, "disagree": 0}, "on_each_pair's_order": {"agree": 1, "disagree": 0}}, "PBE0-D3(BJ) against ωB97M-V": {"on_each_member's_sign": {"agree": 2, "disagree": 0}, "on_each_pair's_order": {"agree": 1, "disagree": 0}, "mean_difference": -4.0, "mean_absolute_difference_as_percent_of_the_mean_size": 11.8, "mean_absolute_difference_in_changes_between_members_as_percent_of_their_mean_size": 30.9}, "r²SCAN-D4 against ωB97M-V": {"on_each_member's_sign": {"agree": 2, "disagree": 0}, "on_each_pair's_order": {"agree": 1, "disagree": 0}, "mean_difference": 0.0, "mean_absolute_difference_as_percent_of_the_mean_size": 24.3, "mean_absolute_difference_in_changes_between_members_as_percent_of_their_mean_size": 63.9}, "LC-ωPBE-D3(BJ) against ωB97M-V": {"on_each_member's_sign": {"agree": 2, "disagree": 0}, "on_each_pair's_order": {"agree": 1, "disagree": 0}, "mean_difference": -1.95, "mean_absolute_difference_as_percent_of_the_mean_size": 8.8, "mean_absolute_difference_in_changes_between_members_as_percent_of_their_mean_size": 23.0}, "ωB97M-V in C-PCM against ωB97M-V": {"on_each_member's_sign": {"agree": 2, "disagree": 0}, "on_each_pair's_order": {"agree": 1, "disagree": 0}, "mean_difference": 13.3, "mean_absolute_difference_as_percent_of_the_mean_size": 34.6, "mean_absolute_difference_in_changes_between_members_as_percent_of_their_mean_size": 49.1}}}, {"quantity": "the free energy of the whole reaction with the neutral reagent, between separate molecules with no explicit water at 25 °C, in kJ/mol", "methods_and_checks": ["Each cluster is a free molecule, whose name gives the bond that breaks after a dash, or as atoms 1 and 2 of its SMILES, and one step's rate isn't a film's etch rate. The functionals' values are def2-TZVPD single points by PySCF 2.15.1, in SMD water unless another continuum is named, on B3LYP-D4's structures, which a learned potential proposed, and with B3LYP-D4's vibrations. Any CCSD(T) is Psi4 1.11's DLPNO, with MP2's correction to the basis limit and ωB97M-V's solvation. The separate reactants are the cluster alone, and the etchant with its waters, each at 1 mol/L but for water, which is pure.", "Against eight measured equilibria, ωB97M-V's net reactions are 28 kJ/mol (109%) too favourable for the four in which HF replaces a borate's OH, and 6 (47%) off on average for the rest."], "members": [{"member": "SiH(SiH₃)₂–H", "ωB97M-V": -268.5, "PBE0-D3(BJ)": -267.1, "r²SCAN-D4": -269.3, "LC-ωPBE-D3(BJ)": -276.9, "CCSD(T)": -270.3, "ωB97M-V in C-PCM": -268.1}, {"member": "GeH(GeH₃)₂–H", "ωB97M-V": -261.6, "PBE0-D3(BJ)": -260.4, "r²SCAN-D4": -262.0, "LC-ωPBE-D3(BJ)": -266.7, "CCSD(T)": -261.7, "ωB97M-V in C-PCM": -255.6}], "agreement": {"margin": 4.0, "all methods": {"on_each_member's_sign": {"agree": 2, "disagree": 0}, "on_each_pair's_order": {"agree": 1, "disagree": 0}}, "PBE0-D3(BJ) against ωB97M-V": {"on_each_member's_sign": {"agree": 2, "disagree": 0}, "on_each_pair's_order": {"agree": 1, "disagree": 0}, "mean_difference": 1.3, "mean_absolute_difference_as_percent_of_the_mean_size": 0.5, "mean_absolute_difference_in_changes_between_members_as_percent_of_their_mean_size": 2.9}, "r²SCAN-D4 against ωB97M-V": {"on_each_member's_sign": {"agree": 2, "disagree": 0}, "on_each_pair's_order": {"agree": 1, "disagree": 0}, "mean_difference": -0.6, "mean_absolute_difference_as_percent_of_the_mean_size": 0.2, "mean_absolute_difference_in_changes_between_members_as_percent_of_their_mean_size": 5.8}, "LC-ωPBE-D3(BJ) against ωB97M-V": {"on_each_member's_sign": {"agree": 2, "disagree": 0}, "on_each_pair's_order": {"agree": 1, "disagree": 0}, "mean_difference": -6.75, "mean_absolute_difference_as_percent_of_the_mean_size": 2.5, "mean_absolute_difference_in_changes_between_members_as_percent_of_their_mean_size": 47.8}, "CCSD(T) against ωB97M-V": {"on_each_member's_sign": {"agree": 2, "disagree": 0}, "on_each_pair's_order": {"agree": 1, "disagree": 0}, "mean_difference": -0.95, "mean_absolute_difference_as_percent_of_the_mean_size": 0.4, "mean_absolute_difference_in_changes_between_members_as_percent_of_their_mean_size": 24.6}, "ωB97M-V in C-PCM against ωB97M-V": {"on_each_member's_sign": {"agree": 2, "disagree": 0}, "on_each_pair's_order": {"agree": 1, "disagree": 0}, "mean_difference": 3.2, "mean_absolute_difference_as_percent_of_the_mean_size": 1.2, "mean_absolute_difference_in_changes_between_members_as_percent_of_their_mean_size": 81.2}}}]}